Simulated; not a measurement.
{"formula": "K4Mg3MnF12", "space_group": "Im-3m", "property": "magnetic ground state among collinear orders", "method": {"name": "r²SCAN+U (U = 1.7 eV on Mn)", "program": "dft", "known_error": "On oxides and halides with a U in our tests, it told rightly whether a magnet has a net moment or is an antiferromagnet in 158 of 184, missed measured ordered moments by 0.3 μB on average, and gave an order to 10 of 11 that really have none. Its competing phases and elements may have used any of our builds. Put on one zero, their energies agreed within 0.13 meV per atom in nine of ten, but about one magnetic run in fifty ended in another state."}, "notes": ["The moments are spins alone, and a site's is that within a sphere whose radius is about 0.4 of its atom's shortest bond.", "A label such as F2 counts that element's sites, in the structure's order.", "In our tests on five chlorides and bromides, the gap in r²SCAN with a U was up to 1.5 eV too narrow. We have tested no fluoride, whose gap may be several eV too narrow."], "caution": "Some of these results are doubtful; see the notes after them.", "values": {"magnetic_order": "ferromagnetic", "kind_of_order_is_decided_in_this_method": false, "net_moment_μB_per_formula_unit": 5.0, "magnetisation_T": 0.22, "site_moments_μB": {"Mn": 4.23, "F2": 0.03}}, "structure": {"cell": {"a": 8.07}, "sites": [["K", "8c", 0.25, 0.25, 0.25], ["Mg", "6b", 0, 0.5, 0.5], ["Mn", "2a", 0, 0, 0], ["F", "12d", 0.25, 0, 0.5], ["F", "12e", 0.2585, 0, 0]], "relaxed_in": "r²SCAN+U (U = 1.7 eV on Mn)", "starting_structure": "a calculated one from the Alexandria database"}, "ground_state": {"method": "r²SCAN+U", "program": "dft", "energy_above_hull_meV_per_atom": 3}, "notes_on_the_results": {"notes": ["The lowest orders that were compared lie within 1 meV per magnetic atom of each other, so in this method the crystal would order only below about 10 K, if at all, unless other pairs of spins couple more strongly.", "The magnetic order is undecided, since the lowest states are too close to rank with confidence. One of them has opposed spins and no net moment, and the values are for another.", "This is the lowest state found from three collinear starts. With the full k-points, and relaxed only where that promised a gain, the best other state, in which the share of Mn–Mn pairs that are opposed is half at 6.99 Å, lies within 0.1 meV per Mn of it. The gap depends on the order: in r²SCAN+U and on the same k-points, another state, with opposed spins and no net moment, has a gap that is 0.13 eV wider."]}}